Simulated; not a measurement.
{"series": "Al0.75Sc0.25N with 4 X on cation sites and 4 Zr on cation sites, in a cell of 48 formula units, stress-free", "what_changes": "the element X", "about": "These values are gathered from the members' own records, and the series may have further members that aren't given here. A pair of members is compared in the methods that have both. The methods disagree on it if two put it in opposite orders, each by more than any stated margin, and it's otherwise too close to tell if one is within that margin. Signs are counted likewise. A percentage is null where the mean size is within the margin. Agreement between methods doesn't show that they're right.", "quantities": [{"quantity": "the rock salt phase's energy over the wurtzite phase's, in meV per formula unit", "methods_and_checks": ["DFT, from structures that the learned potential PET-MAD proposed. Each semilocal functional has its own relaxations, and any other method is a single point on those of r²SCAN+rVV10. Rock salt's cations are always quasi-random. The nearest checks against measurements follow, for r²SCAN+rVV10. The dopant's share past which rock salt is lower than wurtzite, against where it first appears in films: 33% off on 4 values (mark 25%). This missed our marks. It's 49% against 35 to 40% in AlScN, 37% against 58% in ZnMgO, and 19% against 30% in AlCrN."], "members": [{"member": "Mg", "r²SCAN+rVV10": 59.4, "r²SCAN": 104.9, "PBEsol": -10.9, "LDA": -34.6, "HSE06": 68.5}, {"member": "Ca", "r²SCAN+rVV10": 105.0, "r²SCAN": 150.0, "PBEsol": 34.7, "LDA": 11.1, "HSE06": 119.7}, {"member": "Zn", "r²SCAN+rVV10": 109.5, "r²SCAN": 156.2, "PBEsol": 39.8, "LDA": 19.3, "HSE06": 120.6}], "agreement": {"margin": 2.0, "all methods": {"on_each_member's_sign": {"agree": 2, "disagree": 1}, "on_each_pair's_order": {"agree": 2, "disagree": 0, "too_close_to_tell": 1}}, "r²SCAN against r²SCAN+rVV10": {"on_each_member's_sign": {"agree": 3, "disagree": 0}, "on_each_pair's_order": {"agree": 3, "disagree": 0}, "mean_difference": 45.7, "mean_absolute_difference_as_percent_of_the_mean_size": 50.1, "mean_absolute_difference_in_changes_between_members_as_percent_of_their_mean_size": 3.4}, "PBEsol against r²SCAN+rVV10": {"on_each_member's_sign": {"agree": 2, "disagree": 1}, "on_each_pair's_order": {"agree": 3, "disagree": 0}, "mean_difference": -70.1, "mean_absolute_difference_as_percent_of_the_mean_size": 76.8, "mean_absolute_difference_in_changes_between_members_as_percent_of_their_mean_size": 1.2}, "LDA against r²SCAN+rVV10": {"on_each_member's_sign": {"agree": 2, "disagree": 1}, "on_each_pair's_order": {"agree": 3, "disagree": 0}, "mean_difference": -92.7, "mean_absolute_difference_as_percent_of_the_mean_size": 101.5, "mean_absolute_difference_in_changes_between_members_as_percent_of_their_mean_size": 7.6}, "HSE06 against r²SCAN+rVV10": {"on_each_member's_sign": {"agree": 3, "disagree": 0}, "on_each_pair's_order": {"agree": 2, "disagree": 0, "too_close_to_tell": 1}, "mean_difference": 11.6, "mean_absolute_difference_as_percent_of_the_mean_size": 12.7, "mean_absolute_difference_in_changes_between_members_as_percent_of_their_mean_size": 11.2}}}, {"quantity": "the wurtzite phase's gap, in eV", "methods_and_checks": ["DFT, from structures that the learned potential PET-MAD proposed. Each semilocal functional has its own relaxations, and any other method is a single point on those of r²SCAN+rVV10. The gap counts a defect's level. The nearest checks against measurements follow. The HSE06 gap, against AlScN, AlBN, AlYN and ZnMgO films: 12% off on 13 values (mark 10%); the changes are 39% off; 7 of 8 go the right way. This missed our marks."], "members": [{"member": "Mg", "r²SCAN+rVV10": 2.61, "r²SCAN": 2.63, "PBEsol": 2.27, "LDA": 2.24, "HSE06": 3.42}, {"member": "Ca", "r²SCAN+rVV10": 2.33, "r²SCAN": 2.35, "PBEsol": 2.0, "LDA": 1.96, "HSE06": 3.13}, {"member": "Zn", "r²SCAN+rVV10": 2.34, "r²SCAN": 2.37, "PBEsol": 2.03, "LDA": 1.99, "HSE06": 3.16}], "agreement": {"margin": 0.03, "all methods": {"on_each_member's_sign": {"agree": 3, "disagree": 0}, "on_each_pair's_order": {"agree": 2, "disagree": 0, "too_close_to_tell": 1}}, "r²SCAN against r²SCAN+rVV10": {"on_each_member's_sign": {"agree": 3, "disagree": 0}, "on_each_pair's_order": {"agree": 2, "disagree": 0, "too_close_to_tell": 1}, "mean_difference": 0.0233, "mean_absolute_difference_as_percent_of_the_mean_size": 1.0, "mean_absolute_difference_in_changes_between_members_as_percent_of_their_mean_size": 3.6}, "PBEsol against r²SCAN+rVV10": {"on_each_member's_sign": {"agree": 3, "disagree": 0}, "on_each_pair's_order": {"agree": 2, "disagree": 0, "too_close_to_tell": 1}, "mean_difference": -0.327, "mean_absolute_difference_as_percent_of_the_mean_size": 13.5, "mean_absolute_difference_in_changes_between_members_as_percent_of_their_mean_size": 10.7}, "LDA against r²SCAN+rVV10": {"on_each_member's_sign": {"agree": 3, "disagree": 0}, "on_each_pair's_order": {"agree": 2, "disagree": 0, "too_close_to_tell": 1}, "mean_difference": -0.363, "mean_absolute_difference_as_percent_of_the_mean_size": 15.0, "mean_absolute_difference_in_changes_between_members_as_percent_of_their_mean_size": 7.1}, "HSE06 against r²SCAN+rVV10": {"on_each_member's_sign": {"agree": 3, "disagree": 0}, "on_each_pair's_order": {"agree": 2, "disagree": 0, "too_close_to_tell": 1}, "mean_difference": 0.81, "mean_absolute_difference_as_percent_of_the_mean_size": 33.4, "mean_absolute_difference_in_changes_between_members_as_percent_of_their_mean_size": 7.1}}}, {"quantity": "the barrier to uniform reversal by the layered hexagonal structure, in meV per formula unit", "methods_and_checks": ["DFT, from structures that the learned potential PET-MAD proposed. Each semilocal functional has its own relaxations, and any other method is a single point on those of r²SCAN+rVV10. A barrier is its top over the starting state, so it leaves out the larger climb from any lower structure on the way. Barriers have no measured values. The nearest checks against measurements follow, for r²SCAN+rVV10. The steepest slope of a uniform reversal's energy against its polarisation, in stress-free cells, against alloy films' coercive fields: 4.0 times as large on 9 values (mark 50%). This missed our marks. In clamped AlScN it's 6 times. Films switch by nuclei and moving walls. That slope's relative changes, against those of coercive fields: the changes are 39% off; 12 of 14 go the right way. This met our marks."], "members": [{"member": "Mg", "r²SCAN+rVV10": 54.5, "r²SCAN": 63.5, "PBEsol": 28.7, "LDA": 22.3, "HSE06": 51.9}, {"member": "Ca", "r²SCAN+rVV10": 81.8, "r²SCAN": 91.5, "PBEsol": 49.6, "LDA": 41.9, "HSE06": 79.8}, {"member": "Zn", "r²SCAN+rVV10": 80.8, "r²SCAN": 90.5, "PBEsol": 50.6, "LDA": 44.8, "HSE06": 77.3}], "agreement": {"margin": 2.0, "all methods": {"on_each_member's_sign": {"agree": 3, "disagree": 0}, "on_each_pair's_order": {"agree": 2, "disagree": 1}}, "r²SCAN against r²SCAN+rVV10": {"on_each_member's_sign": {"agree": 3, "disagree": 0}, "on_each_pair's_order": {"agree": 2, "disagree": 0, "too_close_to_tell": 1}, "mean_difference": 9.47, "mean_absolute_difference_as_percent_of_the_mean_size": 13.1, "mean_absolute_difference_in_changes_between_members_as_percent_of_their_mean_size": 2.6}, "PBEsol against r²SCAN+rVV10": {"on_each_member's_sign": {"agree": 3, "disagree": 0}, "on_each_pair's_order": {"agree": 2, "disagree": 0, "too_close_to_tell": 1}, "mean_difference": -29.4, "mean_absolute_difference_as_percent_of_the_mean_size": 40.6, "mean_absolute_difference_in_changes_between_members_as_percent_of_their_mean_size": 23.4}, "LDA against r²SCAN+rVV10": {"on_each_member's_sign": {"agree": 3, "disagree": 0}, "on_each_pair's_order": {"agree": 2, "disagree": 0, "too_close_to_tell": 1}, "mean_difference": -36.0, "mean_absolute_difference_as_percent_of_the_mean_size": 49.8, "mean_absolute_difference_in_changes_between_members_as_percent_of_their_mean_size": 28.2}, "HSE06 against r²SCAN+rVV10": {"on_each_member's_sign": {"agree": 3, "disagree": 0}, "on_each_pair's_order": {"agree": 2, "disagree": 0, "too_close_to_tell": 1}, "mean_difference": -2.7, "mean_absolute_difference_as_percent_of_the_mean_size": 3.7, "mean_absolute_difference_in_changes_between_members_as_percent_of_their_mean_size": 5.5}}}, {"quantity": "the barrier on the lowest free path found, in meV per formula unit", "methods_and_checks": ["DFT, from structures that the learned potential PET-MAD proposed. Each semilocal functional has its own relaxations, and any other method is a single point on those of r²SCAN+rVV10. A barrier is its top over the starting state, so it leaves out the larger climb from any lower structure on the way. On a free path the rows of atoms needn't reverse in step, so its barrier depends on the cell's size. The main method is r²SCAN+rVV10. The other methods have only the saddle that is highest in the main one. Barriers have no measured values. The nearest checks against measurements follow, for r²SCAN+rVV10. The steepest slope of a uniform reversal's energy against its polarisation, in stress-free cells, against alloy films' coercive fields: 4.0 times as large on 9 values (mark 50%). This missed our marks. In clamped AlScN it's 6 times. Films switch by nuclei and moving walls. That slope's relative changes, against those of coercive fields: the changes are 39% off; 12 of 14 go the right way. This met our marks."], "members": [{"member": "Mg", "note": "Its own record lists a doubt. In r²SCAN no saddle was found near the free path's top, so it has no value there.", "r²SCAN+rVV10": 47.5, "PBEsol": 18.8, "LDA": 11.7, "HSE06": 44.6}, {"member": "Ca", "note": "Its own record lists a doubt. In LDA no saddle was found near the free path's top, so it has no value there.", "r²SCAN+rVV10": 49.1, "r²SCAN": 48.1, "PBEsol": 43.7, "HSE06": 47.4}, {"member": "Zn", "note": "Its own record lists a doubt. In PBEsol and LDA no saddle was found near the free path's top, so it has no value there.", "r²SCAN+rVV10": 68.9, "r²SCAN": 69.3, "HSE06": 67.1}], "agreement": {"margin": 2.0, "all methods": {"on_each_member's_sign": {"agree": 3, "disagree": 0}, "on_each_pair's_order": {"agree": 2, "disagree": 0, "too_close_to_tell": 1}}, "HSE06 against r²SCAN+rVV10": {"on_each_member's_sign": {"agree": 3, "disagree": 0}, "on_each_pair's_order": {"agree": 2, "disagree": 0, "too_close_to_tell": 1}, "mean_difference": -2.13, "mean_absolute_difference_as_percent_of_the_mean_size": 3.9, "mean_absolute_difference_in_changes_between_members_as_percent_of_their_mean_size": 5.6}, "PBEsol against r²SCAN+rVV10": {"on_each_member's_sign": {"agree": 2, "disagree": 0}, "on_each_pair's_order": {"agree": 0, "disagree": 0, "too_close_to_tell": 1}, "mean_difference": -17.0, "mean_absolute_difference_as_percent_of_the_mean_size": 35.3, "mean_absolute_difference_in_changes_between_members_as_percent_of_their_mean_size": null}, "r²SCAN against r²SCAN+rVV10": {"on_each_member's_sign": {"agree": 2, "disagree": 0}, "on_each_pair's_order": {"agree": 1, "disagree": 0}, "mean_difference": -0.3, "mean_absolute_difference_as_percent_of_the_mean_size": 1.2, "mean_absolute_difference_in_changes_between_members_as_percent_of_their_mean_size": 7.1}}}, {"quantity": "the polarisation that reverses by the layered hexagonal structure, in μC/cm²", "methods_and_checks": ["DFT, from structures that the learned potential PET-MAD proposed. Each semilocal functional has its own relaxations, and any other method is a single point on those of r²SCAN+rVV10. The nearest checks against measurements follow, for r²SCAN+rVV10. The polarisation, against the remanent one of AlScN, AlBN, AlYN, AlGdN, GaScN and ZnMgO films: 7% off on 15 values (mark 10%); the changes are 37% off; 6 of 6 go the right way. This met our marks."], "members": [{"member": "Mg", "r²SCAN+rVV10": 103.9, "r²SCAN": 105.3, "PBEsol": 100.4, "LDA": 99.3}, {"member": "Ca", "r²SCAN+rVV10": 101.2, "r²SCAN": 102.3, "PBEsol": 98.3, "LDA": 97.4}, {"member": "Zn", "r²SCAN+rVV10": 107.9, "r²SCAN": 108.7, "PBEsol": 105.5, "LDA": 105.6}], "agreement": {"margin": 0.3, "all methods": {"on_each_member's_sign": {"agree": 3, "disagree": 0}, "on_each_pair's_order": {"agree": 3, "disagree": 0}}, "r²SCAN against r²SCAN+rVV10": {"on_each_member's_sign": {"agree": 3, "disagree": 0}, "on_each_pair's_order": {"agree": 3, "disagree": 0}, "mean_difference": 1.1, "mean_absolute_difference_as_percent_of_the_mean_size": 1.1, "mean_absolute_difference_in_changes_between_members_as_percent_of_their_mean_size": 9.0}, "PBEsol against r²SCAN+rVV10": {"on_each_member's_sign": {"agree": 3, "disagree": 0}, "on_each_pair's_order": {"agree": 3, "disagree": 0}, "mean_difference": -2.93, "mean_absolute_difference_as_percent_of_the_mean_size": 2.8, "mean_absolute_difference_in_changes_between_members_as_percent_of_their_mean_size": 16.4}, "LDA against r²SCAN+rVV10": {"on_each_member's_sign": {"agree": 3, "disagree": 0}, "on_each_pair's_order": {"agree": 3, "disagree": 0}, "mean_difference": -3.57, "mean_absolute_difference_as_percent_of_the_mean_size": 3.4, "mean_absolute_difference_in_changes_between_members_as_percent_of_their_mean_size": 34.3}}}]}